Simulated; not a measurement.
{"film": "amorphous In–W oxide (In:W = 5:1)", "defect": "an oxygen vacancy", "series": "Oxygen vacancies in amorphous In–W oxide (In:W = 5:1), from site to site", "method": "Plane-wave PAW DFT in our DFT code, at the one k-point (¼, ¼, ¼) and at the film's own fixed lattice. r²SCAN found the structures, with the middle of a smooth cutoff at 330 eV in the searches and then at 540 eV. HSE06, DD-PBE0 and HISS are single points at those structures, at 510 eV. DD-PBE0 has 1/ε∞ = 0.258 of exact exchange, by the film's calculated ε∞, and HISS is a double range-separated hybrid. An even number of electrons was relaxed without spin, and then tested for a lower magnetic state in r²SCAN, but in the hybrids' single points only at saddles with a narrow gap, and where W has about a fifth or more of r²SCAN's highest filled level. \"HSE06, relaxed\" is no single point, but has each structure converged again in HSE06. At each charge DFT relaxed starting structures about the site, and for a full shell that stayed there a learned potential proposed more. The lowest form at the site was taken, which needn't be the lowest in the cell. Where hops were searched, it then settled, step by step, into any lower minimum that it reaches with its electrons kept, either over less than 0.2 eV or, if that minimum is no hop away, by a way no higher than its lowest hop. Values are for the settled form unless they say otherwise. No search was made for single electrons on one or two W ions, which r²SCAN may not hold. A vacancy lies at that O site of the perfect film which is left over when all O are matched to those by the least movement, so it can move while trapped electrons stay on some of the same metals. An ionised one often settles at another site, and its main level then includes that move. Annealing, which wasn't done, would let an ionised one find lower sites and the glass close up further about it, and so raise its levels. Where no other start held two electrons, some moved metals or an O by 1 to 3 Å to make room for them, and how fast such a form arises is unknown. A formation energy has the Fermi level at the conduction edge, counts O from ½O₂ and H from ½H₂ at rest, and has Kumagai and Oba's correction for a charge's images. A level (q/q′) is the Fermi level at which those charges tie. Levels are counted from the same method's conduction edge in the perfect cell, with its atoms at rest, so a negative one is in the gap and a positive one in the band. That edge is at Γ, from a 2×2×2 mesh. Electrons that spread over more than a quarter of the atoms are the band's, and give no value. Atoms' shares and charges, lengths and harmonic wavenumbers are r²SCAN's. A free energy adds the ideal gas and three modes for each atom that comes or goes, and no other change in the film's vibrations or edges. To see whether the glass itself had relaxed, each full shell's form was undone, with any missing O put back in the best of up to 25 holes. A form one hop away wasn't, and may include such a gain. It's the end of one of the lowest few hops, and others may end lower. A metal counts as bonded to O and to H within 2.65 and 2.45 Å for In and 2.55 and 2.25 Å for W. A bond to O is broken or made if it passes that by 0.15 Å on both sides. Coordinates are in Å from the O, the vacant site, the H or the middle of two H.", "film's_making": "The film is modelled by 6 cubic and periodic cells of 165 atoms, with no surface and no hydrogen of their own. They're fully oxidised (In at +3, W at +6), so no cation dopes them, and they have no carriers. A learned potential cooled each from a melt, at 30 K/ps from 1,900 to 700 K, at no pressure. Its cations began mixed at random, and cells so small can't show whether they would separate. r²SCAN relaxed the cells to zero pressure, though a cube keeps a shear stress, mostly of 1 to 2 GPa, and aged them: it put a vacancy (neutral, and +2) or a proton at each O, or a hydride beside each metal atom, relaxed, undid that and relaxed again, and kept forms that were over 0.04 eV lower with no O–O or metal–metal bond. A wider search can still find lower ones. A sputtered or ALD film isn't made so, and its structure may differ.", "known_errors": "A random sample of defects was repeated, across some tens of amorphous oxides of In or Sn with various other cations. At the same structures, 34 r²SCAN levels differed in VASP by 0.03 eV, and 70 formation energies by 0.05 (root mean squares; 2 and 4% of the gap). From each method's conduction edge, 136 levels lay on average 0.53 eV higher in r²SCAN than in the RPA with G₀W₀'s edge, and 0.38 higher in HSE06 (20 and 14% of G₀W₀'s gap). DD-PBE0's and HISS's differed from the RPA's by 2 and 4% of it (root mean squares), though their gaps are 19 and 23% wider. None of those was a one-electron level, or that of a hydroxyl's own search. The following tests are of the same methods in amorphous In–Ga–Zn oxides, and not in this film. At 34 sites r²SCAN's search was repeated with twice the effort and another seed. Of their 60 forms, 49 kept their energy within 0.05 eV. Seven came out lower, by up to 0.4 eV (about 30% of r²SCAN's gap), and four higher, by up to 0.75. Forms in five compositions were relaxed again in cells eight times as large, in r²SCAN at the lower cutoff and with no new search. Some bare vacancies then gave their electrons to the band, and fell by 0.4 to 1.5 eV (30% of r²SCAN's gap or more), so the small cell can hold forms that a film wouldn't. They were all three neutral ones whose filled level lay within 0.3 eV of the conduction edge, three of 13 from there to 0.7, and seven of nine at +1 within 0.6, but none of 13 deeper forms. With electrons kept at the defect, 39 levels moved by 0.05 eV (root mean square; 4% of that gap), and 81 formation energies by 0.06, but 20 others, in which more than five atoms move over 0.5 Å, by 0.18 (15%). Where the ionised vacancy barely stays at its site, how far it settles depends on the search. ", "lab_check": "Nothing that this method gives for defects in this film has been checked against measurements. Against six measured amorphous oxides with Sn or Mg, HSE06's gaps were on average 31% too narrow, and HISS's and DD-PBE0's 12 and 15% off (root mean squares). What follows is of the same method in oxides of In, Ga and Zn alone. We found no measured thermodynamic level or formation energy of this defect in an amorphous film, so those and their trends with composition are unchecked. In crystalline ZnO, each method makes the vacancy deep, with no stable +1 charge, as is observed. Its filled level's depth there was 32% (1.0 eV) less than its absorption peak's energy in HSE06, which misses our bar of 0.8 eV, and 9 to 11% less in DD-PBE0 and HISS. With no bar set, 53 neutral vacancies' filled levels in amorphous InGaZnO₄ were compared with the mean optical depths of states in two sorts of transistor, which were put down to vacancies only by comparison with DFT. On average HSE06's were 17 and 31% too shallow, DD-PBE0's 36 and 13% too deep, and HISS's within 15%. HSE06's gap of amorphous InGaZnO₄ is 21% under measured ones, and DD-PBE0's and HISS's are 8 to 9% over.", "cell": {"atoms": "In50 W10 O105", "side_Å": 13.11, "film's_density_g/cm³": 6.73}, "site": "cell 1, site 85 (InW), an O that was chosen at random, apart from its cell's others", "that_O_in_the_perfect_film": {"its_metals_(and_how_many_O_each_has)": "W at 1.76 Å (4 O), In at 2.30 Å (5 O)", "Bader_charge_e": -1.04, "electron's_potential_energy_over_the_mean_at_O_eV": -0.32, "atoms_within_3.5_Å_xyz": "O 0.00 0.00 0.00; W -0.70 0.57 1.51; In -1.48 0.42 -1.71; O -2.73 -0.52 -0.32; O 0.64 1.39 2.38; O -1.95 1.77 1.06; O -1.31 -0.76 2.54; O 0.00 1.73 -2.46; O -1.44 -2.23 -1.56; O 1.04 3.00 0.03; O 3.10 0.64 -0.84; O 2.47 -2.13 -0.90; In 2.67 1.98 0.80"}, "cell's_gap_eV": {"r²SCAN": 1.65, "HSE06": 2.64, "DD-PBE0": 3.43, "HISS": 3.56, "HSE06, relaxed": 2.67}, "calculated_static_permittivity_in_the_correction": 15.1, "charges": [{"charge": "+2", "starting_structures": "21, of which 21 went to another place or bonding", "has_settled_at_another_O_site": {"its_metals_(and_how_many_O_each_has)": "W at 1.81 Å (5 O), In at 2.04 Å (5 O)", "Bader_charge_e": -1.13, "electron's_potential_energy_over_the_mean_at_O_eV": 0.24}, "from_the_chosen_site_Å": 5.33, "film's_change": {"furthest_move": "O by 3.03 Å", "move_over_0.5_Å": "2 O", "bonds_broken": "2 In–O and 1 W–O", "bonds_made": "1 In–O and 1 W–O"}, "atoms_within_3.5_Å_xyz": "O 1.04 1.23 -0.42; W -0.13 1.99 0.67; In -0.96 -1.80 0.56; O 1.36 -1.62 0.93; O -0.07 1.20 2.26; O -1.78 1.85 0.10; O -1.03 -1.90 -1.88; O -2.54 -0.71 1.26; O -0.35 1.17 -2.86; O 2.19 -1.87 -1.69; W 2.89 -1.72 -0.05; O -0.69 -2.09 2.60; In 1.69 1.76 -2.43", "formation_energy_eV": {"r²SCAN": 2.61, "HSE06": 2.84, "DD-PBE0": 3.56, "HISS": 3.89}, "of_which_the_images'_correction_in_r²SCAN_eV": 0.4}, {"charge": "+1", "starting_structures": "3, of which 3 gave electrons to the conduction band", "no_form": "r²SCAN found none here, and the hybrids weren't tried."}, {"charge": "0", "starting_structures": "22, of which 5 gave electrons to the conduction band", "trapped_electrons": {"of_the_highest_filled_level": "In with 4 O has 23% (and gains 0.71 e), W with 4 O has 18% (and gains 0.35 e)", "closest_of_those_metals": "In–W at 2.80 Å, against 3.32 in the perfect film"}, "film's_change": {"furthest_move": "In by 1.08 Å", "move_over_0.5_Å": "1 In and 3 O", "bonds_broken": "2 In–O", "bonds_made": "1 W–O"}, "atoms_within_3.5_Å_xyz": "In -0.43 0.21 -1.48; W -0.93 0.39 1.27; O 0.77 0.85 1.67; O -2.36 -0.43 0.13; O -1.74 1.95 1.25; O -1.25 -0.82 2.58; O -1.29 -2.26 -1.46; O 3.00 0.54 -0.82; O 0.46 1.80 -2.55; In 2.56 1.87 0.81; O 1.10 3.11 0.00; O 2.46 -2.20 -0.91", "trapped_electrons'_Kohn–Sham_level_eV": {"r²SCAN": -0.88, "HSE06": -1.5, "DD-PBE0": -2.25, "HISS": -2.11, "HSE06, relaxed": -1.58}, "formation_energy_eV": {"r²SCAN": 4.49, "HSE06": 4.28, "DD-PBE0": 4.31, "HISS": 4.68, "HSE06, relaxed": 4.24}}], "level_(+2/0)_from_the_conduction_edge_eV": {"r²SCAN": 0.94, "HSE06": 0.72, "DD-PBE0": 0.38, "HISS": 0.4}, "stable_charge_at_the_conduction_edge,_before_any_hop": {"r²SCAN": "+2", "HSE06": "+2", "DD-PBE0": "+2", "HISS": "+2"}, "those_methods_agree_on_it": true, "notes": ["At charge +2, relaxing in HSE06 led to another structure, with a move of 0.8 Å, so that has no value.", "At charge 0, r²SCAN's search found a way under 0.2 eV high on which it gives electrons to the conduction band."], "note_on_the_runs": "A run of rough relaxations has up to four, with the time of all and the steps of the longest.", "run_times": ["rough r²SCAN relaxations of a search, in our DFT code, 31 runs (164 to 165 atoms): 100 to 1,646 s each on 4 vCPUs (AMD EPYC, Intel Xeon).", "relaxations with a learned potential, and not DFT (164 atoms): 7 s on one shared H100.", "r²SCAN relaxation and single point, in our DFT code, 3 runs (164 to 165 atoms): 290 to 927 s each on 8 vCPUs (Intel Xeon).", "single points in HSE06, DD-PBE0, HISS, with the search for lower states, in our DFT code, 3 runs (164 to 165 atoms): 48 to 58 s each on one H100.", "HSE06 relaxation and single point, in our DFT code, 3 runs (164 to 165 atoms): 24 to 38 s each on one H100.", "the molecule O₂ in each method, in our DFT code (2 atoms): 322 s on 8 vCPUs (Intel Xeon).", "r²SCAN force constants by finite differences, in our DFT code (165 atoms): 465 s on 8 vCPUs (Intel Xeon).", "single points in r²SCAN, HSE06, DD-PBE0, HISS, with the search for lower states, in our DFT code (165 atoms): 172 s on one H100.", "single points in HSE06, with the search for lower states, in our DFT code (165 atoms): 47 s on one H100."]}